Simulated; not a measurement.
{"formula": "La3SbO4Cl4", "space_group": "Pmm2", "property": "lattice thermal conductivity", "of": {"temperature_K": 600}, "method": {"name": "the phonons' Boltzmann equation with three-phonon, four-phonon and isotope scattering, and wave-like tunnelling between branches, on forces from r²SCAN", "program": "The DFT code, phono3py 4.13 and FourPhonon 1.3, with our own scripts for the force constants", "known_error": "In our tests near 300 K, some in PBEsol, crystals that were too anharmonic for this method or had imaginary modes came out at 0.3 to 4 times the measured value."}, "notes": ["The crystal is taken as perfectly ordered, and any mixing of its elements on one kind of site, as in a solid solution, would usually lower the conductivity, and greatly if their masses differ widely.", "An element's sites are numbered in the order in which the structure lists them.", "Wavevectors q are in the reciprocal axes of the conventional cell.", "The values leave out spin–orbit coupling.", "The remaining notes are on the crystal's structure and ground state.", "The gap in r²SCAN is typically 20 to 30% too narrow, by our tests."], "caution": "Some of these results are doubtful; see the notes after them.", "values": {"conductivity_W_per_m_K": null}, "structure": {"cell": {"a": 4.031, "b": 8.031, "c": 7.186}, "sites": [["La", "1a", 0, 0, 0], ["La", "2h", 0.5, 0.2495, 0.367], ["Sb", "1b", 0, 0.5, 0.0484], ["O", "1c", 0.5, 0, 0.1859], ["O", "1d", 0.5, 0.5, 0.1774], ["O", "2g", 0, 0.2693, 0.1845], ["Cl", "1a", 0, 0, 0.5315], ["Cl", "1b", 0, 0.5, 0.5397], ["Cl", "2h", 0.5, 0.2281, 0.8099]], "relaxed_in": "r²SCAN", "starting_structure": "a calculated one, made by putting other elements into a structure from the Materials Project or the Crystallography Open Database and relaxing it with the learned potential PET-OMat"}, "ground_state": {"method": "r²SCAN", "program": "dft", "energy_above_hull_meV_per_atom": 0, "magnetic_order": "none"}, "notes_on_the_results": {"notes": ["The conductivity isn't settled, since at 600 K the calculated widths of its phonons are on average 9.4% of their frequencies, and we trust this perturbation theory only up to 8%. The fitted force constants give no imaginary phonon.", "The solution itself came to 1.15 W/(m K), as a mean over directions. That and the figures below may be far off, and count as no values. In our tests, crystals that were too anharmonic mostly came out at 0.4 to 0.9 times their measured conductivities, but CuI at 4 times. The force constants were fitted to the forces in 118 randomly displaced supercells, with Born charges found by perturbation theory with r²SCAN.", "By direction, the solution came to 1.69 W/(m K) along a, 1.28 along b and 0.49 along c.", "The heat capacity is 2.07 MJ/(m³ K). In displacements as large as classical thermal motion's, the cubic forces are 21% of the harmonic ones. The strongest bonds set that figure, which says little of a loosely held atom. Over all the modes, most of which carry little heat, the phonons' widths are on average 9.4% of their frequencies. Four-phonon collisions make 19% of the scattering of those that carry the heat.", "Half of the heat is carried by phonons below 64 cm⁻¹, and nine tenths below 366, in a spectrum that reaches 560. Half is carried by free paths of over 3.2 nm, in modes that hold 2.2% of the heat capacity. Half is carried by phonons that are faster than 2.3 km/s, and half by those that live longer than 1.7 ps. These medians follow whichever modes still carry the heat, so more scattering can raise them. Those figures are of the mean over directions. In the worst one, half of the heat is carried by modes that hold 0.15% of the heat capacity, and the carriers' velocities have a median component that way of 1.6 km/s, and their lifetimes a median of 3.2 ps. In the best, those are 2.3%, 2.0 km/s and 1.4 ps.", "By frequency, in steps of 50 cm⁻¹ from zero, the shares of the heat are 41, 28, 10, 3, 0, 2, 4 and 8%, with 5% above 400. By branch, counted from the lowest at each wavevector, the first 6 carry 23, 18, 21, 4, 4 and 2%, and the other 30 together 29%.", "These are the 8 modes with the largest shares of the heat on this mesh of 735 wavevectors, each with its number of equivalent wavevectors, its frequency, speed and lifetime, and their joint share: branch 3 at q = (0, 1/7, 0), ×2, 29 cm⁻¹, 4.8 km/s, 18 ps, 4.8%; branch 3 at q = (0, 1/7, 1/7), ×4, 38 cm⁻¹, 4.2 km/s, 7.6 ps, 2.8%; branch 3 at q = (0, 0, 1/7), ×2, 24 cm⁻¹, 3.4 km/s, 15 ps, 2.3%; branch 2 at q = (1/15, 0, 0), ×2, 18 cm⁻¹, 3.2 km/s, 16 ps, 1.8%; branch 1 at q = (0, 1/7, 1/7), ×4, 20 cm⁻¹, 2.2 km/s, 17 ps, 1.8%; branch 1 at q = (1/15, 0, 0), ×2, 14 cm⁻¹, 2.5 km/s, 22 ps, 1.5%; branch 1 at q = (0, 1/7, 0), ×2, 15 cm⁻¹, 2.5 km/s, 20 ps, 1.4%; branch 3 at q = (1/15, 1/7, 0), ×4, 42 cm⁻¹, 4.9 km/s, 3.0 ps, 1.4%. The modes nearest Γ also stand for the longer waves that the mesh misses, so their shares, and those of the lowest frequencies, depend on the mesh. The four-phonon rates are sampled at random, so the lifetime and share of a mode that is scattered mostly that way can be far off.", "It would be 26% higher without four-phonon scattering, the same with one isotope of each element, and 3% lower by relaxation times, which treat every collision as resisting the flow. Tunnelling between modes gives 33% of it, or 0.37 W/(m K), which is left out of the shares of the heat above. Our own correction for the longest sound waves, which phono3py's mesh samples poorly, gives 7% of the conductivity. In grains of 100 nm, whose walls scatter every phonon, it is 1.07 W/(m K), or 93% as much. That includes 0.38 W/(m K) of tunnelling, which was calculated again with the walls' scattering added to the modes' widths. Of the heat in those grains, tunnelling aside, half is carried below 72 cm⁻¹ and nine tenths below 376, and the lowest three branches carry 56%. With tunnelling, the conductivity within such a grain is 1.61 W/(m K) along a, 1.16 along b and 0.43 along c. Tunnelling isn't calculated again for the mean values without four-phonon scattering and with one isotope of each element, but is held at 0.37 W/(m K).", "By the fitted force constants, the lowest optical mode at Γ is 44 cm⁻¹, moving the atoms mostly along a, with 82% of its kinetic energy on Sb; and the lowest mode of the waves that double the cell, at q = (0, 0, 1/2), is 34 cm⁻¹, moving the atoms mostly along a, with 70% of its kinetic energy on Sb and 25% on La (20% on La2). Under 40 cm⁻¹ the fit can be off by tens of cm⁻¹, and can hide a weak instability. A mode can be low because its atoms are heavy, so these shares needn't show which atom is held most loosely.", "At 600 K its phonons are strongly damped. Heat then also shifts their frequencies, which is left out, and can change the value by a third or more.", "A separate calculation of its harmonic spectrum, by frozen waves, found no imaginary mode at its own wavevectors.", "The remaining notes are on the crystal's structure and ground state.", "An estimate puts this formula's other structure higher. It rests on a stored DFT result in the DFT code's r²SCAN+D3, shifted by a fit to the scale of the DFT code's r²SCAN. Only the shift depends on a structure that a learned potential relaxed."]}, "run_times": {"this_property": ["Drawing of randomly displaced supercells: 2 s on 4 vCPUs (AMD EPYC).", "r²SCAN single point, 44 runs: from 17 s (36 atoms, 4 k-points) to 56 s (60 atoms, 3 k-points) on 4 vCPUs (Intel Xeon), summing to 24 min.", "r²SCAN single point, 78 runs: from 5 s (36 atoms, 12 k-points) to 43 s (60 atoms, 2×2×2 k-mesh) on 16 vCPUs, summing to 18 min.", "r²SCAN DFPT permittivity and Born charges with their ground state (12 atoms, 54 k-points, further k-points of its own for the field's response): 15 s on 16 vCPUs (Intel Xeon).", "phono3py and FourPhonon, phonon Boltzmann transport with three-phonon scattering and randomly sampled four-phonon processes, after a fit of force constants to given forces (12 atoms, 735 three-phonon q-points): 5.0 min on 16 vCPUs (AMD EPYC).", "Together these used 7.9 vCPU-hours."]}}